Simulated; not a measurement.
{"formula": "CdSe", "space_group": "F-43m", "property": "core-level binding energy in X-ray photoemission", "of": {"line": "Cd 3d5/2"}, "method": {"name": "HSE06 without the valence electrons' spin–orbit coupling, with a core electron taken out of one atom in a supercell of 32 atoms, and the valence electrons relaxed (ΔSCF)", "program": "dft", "known_error": "In our tests without moments, this calculation in HSE06 put 15 measured lines of elements past Ti too low by 0.4 to 2.8 eV, so only differences between one element's crystals should be set against measurements."}, "notes": ["The hole leaves the supercell charged. The DFT code adds 0.33 eV for its periodic images, with the electrons' permittivity of 6.5 that it gives in r²SCAN.", "Counted from the valence band's top, an energy tells as much of that top as of the atom's charge, and a spectrum that is counted from the Fermi level would lie higher.", "The energies are the calculation's own, with no measured line to set their scale. In the supercell, the DFT code's search for a lower state of the electrons was off. Satellites, vibrations and surfaces are left out."], "caution": "The crystal's structure or ground state is in some doubt; see the notes after the results.", "structure": {"cell": {"a": 6.101}, "sites": [["Cd", "4a", 0, 0, 0], ["Se", "4c", 0.25, 0.25, 0.25]], "relaxed_in": "r²SCAN+rVV10", "starting_structure": "a calculated one from the Materials Project"}, "values": {"binding_energy_from_the_valence_band_top_eV": 401.72, "counted_from": "the valence band's top"}, "ground_state": {"method": "r²SCAN+rVV10", "program": "dft", "energy_above_hull_meV_per_atom": 0, "magnetic_order": "none"}, "notes_on_the_results": {"notes": ["The same calculation in plain r²SCAN gives 404.30 eV. Part of that difference is the core's own, and alike in all of the element's crystals.", "The remaining notes are on the crystal's structure and ground state.", "At its size, the gap in r²SCAN+rVV10 is typically 20 to 40% too narrow, by our tests, and can be under half the real one."]}, "run_times": {"this_property": ["HSE06 single point (2 atoms, 128 k-points): 7 s on 16 vCPUs (AMD EPYC).", "r²SCAN DFPT permittivity and Born charges with their ground state (2 atoms, 8×8×8 k-mesh, 10×10×10 k-mesh for the density and further k-points of its own for the field's response): 13 s on 4 vCPUs (AMD EPYC).", "pydefect, image-charge correction: 1 s on 4 vCPUs (AMD EPYC).", "HSE06 ΔSCF core-level binding energy from a ground state and a spin-polarised core-hole run (32 atoms, 2×2×2 k-mesh): 9.8 min on 16 vCPUs (AMD EPYC).", "r²SCAN+rVV10 single point (2 atoms, 128 k-points): 3 s on 4 vCPUs (AMD EPYC).", "r²SCAN single point (2 atoms, 128 k-points): 3 s on 4 vCPUs (AMD EPYC).", "r²SCAN ΔSCF core-level binding energy from a ground state and a spin-polarised core-hole run (32 atoms, 2×2×2 k-mesh): 27 s on 16 vCPUs (AMD EPYC).", "Together these used 2.8 vCPU-hours."]}}